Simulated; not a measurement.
{"formula": "BiCu2O2(AsO4)", "space_group": "Pnma", "property": "effective masses", "method": {"name": "r²SCAN without spin–orbit coupling or phonons, as the bare bands' conductivity masses, averaged over each edge's carriers at 300 K", "program": "The DFT code and BoltzTraP2 26.3.1", "known_error": "We have no test on magnets or on bands as narrow as its electrons' and holes', whose masses depend strongly on the functional, and whose real carriers often hop as small polarons."}, "notes": ["A carrier's mass is the harmonic mean over directions.", "The distance to the next band is the least at one k-point, among the states within 0.1 eV of the edge.", "The masses are averaged over magnetic domains.", "Spin–orbit coupling on its heavy atoms can change the masses markedly.", "The moments are held in their order, which a real crystal may have lost at 300 K. Another order, even of nearly the same energy, can halve or double a heavy mass.", "The remaining notes are on the crystal's structure and ground state.", "r²SCAN binds monovalent Cu in oxides too weakly against divalent Cu and the metal, by about 0.1 eV for each Cu atom in our test against measurement. So it makes Cu₂O unstable against CuO and Cu, though the real one is stable.", "r²SCAN can choose the wrong magnetic order, or give one to a crystal that really has none."], "caution": "Some of these results are doubtful; see the notes after them.", "values": {"electron_mass_mₑ": 14, "electron_masses_by_direction_mₑ": {"along c": 9.7, "along b": 18, "along a": 20}, "electron_density_of_states_mass_mₑ": 10, "effective_density_of_conduction_states_at_300_K_per_cm3": 8.4e+20, "distance_to_the_next_conduction_band_of_its_spin_eV": 0.0, "hole_mass_mₑ": 3.9, "hole_masses_by_direction_mₑ": {"along b": 2.5, "along c": 4.4, "along a": 6.9}, "hole_density_of_states_mass_mₑ": 3.8, "effective_density_of_valence_states_at_300_K_per_cm3": 1.8e+20, "distance_to_the_next_valence_band_of_its_spin_eV": 0.0}, "structure": {"cell": {"a": 12.181, "b": 5.248, "c": 7.774}, "sites": [["Bi", "4c", 0.0572, 0.25, 0.148], ["Cu", "4c", 0.1328, 0.25, 0.7252], ["Cu", "4c", 0.3034, 0.25, 0.4589], ["As", "4c", 0.3732, 0.25, 0.9828], ["O", "4c", 0.3775, 0.25, 0.7681], ["O", "4c", 0.4979, 0.25, 0.0714], ["O", "8d", 0.0894, 0.502, 0.8921], ["O", "8d", 0.2001, 0.0064, 0.5617]], "relaxed_in": "r²SCAN", "starting_structure": "a calculated one from the Materials Project"}, "ground_state": {"method": "r²SCAN", "program": "dft", "energy_above_hull_meV_per_atom": 18, "magnetic_order": "antiferromagnetic"}, "notes_on_the_results": {"notes": ["The gap of these bands, 1.29 eV, is well under HSE06's, 3.59, but HSE06 can overstate the gaps of such compounds, so either may be the nearer.", "The magnetic cell is twice as large as the crystal's primitive cell. That folds the bands, so the next band can be the same one, brought from another wavevector.", "The remaining notes are on the crystal's structure and ground state.", "In its magnetic order, a distortion shifts atoms by up to 0.02 Å, which is averaged out in the structure that is given.", "Without a U, the gap in r²SCAN of a compound with moments on an open d shell can be several times too narrow."]}, "run_times": {"this_property": ["r²SCAN single point with band energies, 11 runs (80 atoms, 48 k-points, spin-polarised): from 1.8 min (bands at 1 k-point) to 7.8 min (bands at 108 k-points) on 16 vCPUs (AMD EPYC), summing to 62 min.", "BoltzTraP2, band interpolation and Boltzmann transport (80 atoms, 28 bands, 231 irreducible k-points): 5 s on 4 vCPUs (AMD EPYC).", "Together these used 17 vCPU-hours."]}}